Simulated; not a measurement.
{"formula": "WO3", "space_group": "P2_1/c", "property": "core-level binding energy in X-ray photoemission", "of": {"line": "W 4f7/2"}, "method": {"name": "HSE06 without the valence electrons' spin–orbit coupling, with a core electron taken out of one atom in a supercell of 64 atoms, and the valence electrons relaxed (ΔSCF)", "program": "dft", "known_error": "In our tests without moments, this calculation in HSE06 put 15 measured lines of elements past Ti too low by 0.4 to 2.8 eV, so only differences between one element's crystals should be set against measurements."}, "notes": ["The hole leaves the supercell charged. The DFT code adds 0.41 eV for its periodic images, with the electrons' permittivity of 4.6 to 6.0 that it gives in r²SCAN.", "Counted from the valence band's top, an energy tells as much of that top as of the atom's charge, and a spectrum that is counted from the Fermi level would lie higher.", "The energies are the calculation's own, with no measured line to set their scale. In the supercell, the DFT code's search for a lower state of the electrons was off. Satellites, vibrations and surfaces are left out.", "The remaining notes are on the crystal's structure and ground state.", "The gap in r²SCAN is typically 20 to 30% too narrow, by our tests."], "structure": {"cell": {"a": 5.285, "b": 5.193, "c": 7.741, "beta": 91.37}, "sites": [["W", "4e", 0.2458, 0.2351, 0.2139], ["O", "4e", 0.0394, 0.5371, 0.2827], ["O", "4e", 0.2482, 0.1848, 0.4941], ["O", "4e", 0.4688, 0.5314, 0.7173]], "relaxed_in": "r²SCAN", "starting_structure": "a calculated one from the Materials Project"}, "values": {"binding_energy_from_the_valence_band_top_eV": 32.51, "counted_from": "the valence band's top"}, "ground_state": {"method": "r²SCAN", "program": "dft", "energy_above_hull_meV_per_atom": 0, "magnetic_order": "none"}, "notes_on_the_results": {"notes": ["The same calculation in plain r²SCAN gives 33.49 eV. Part of that difference is the core's own, and alike in all of the element's crystals."]}, "run_times": {"this_property": ["HSE06 single point (16 atoms, 24 k-points): 23 s on 16 vCPUs (AMD EPYC).", "r²SCAN DFPT permittivity and Born charges with their ground state (16 atoms, 90 k-points, 240-point k-mesh for the field's response in a reduced basis): 3.4 min on 16 vCPUs (Intel Xeon).", "pydefect, image-charge correction: 2 s on 4 vCPUs (AMD EPYC).", "HSE06 ΔSCF core-level binding energy from a ground state and a spin-polarised core-hole run (64 atoms, 6 k-points): 19 min on 16 vCPUs (AMD EPYC).", "r²SCAN single point (16 atoms, 24 k-points): 3 s on 4 vCPUs (AMD EPYC).", "r²SCAN ΔSCF core-level binding energy from a ground state and a spin-polarised core-hole run (64 atoms, 6 k-points): 36 s on 16 vCPUs (AMD EPYC).", "Together these used 6.2 vCPU-hours."]}}